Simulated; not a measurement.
{"formula": "RbPuSbO6", "space_group": "Imma", "property": "Bader charges", "method": {"name": "r²SCAN, with Bader's analysis of the density", "program": "our DFT code", "known_error": "In our tests on over 100 crystals, our DFT code's and VASP's mean charges of an element differed by 0.01 e in the median, and by about 0.3 e at most, in perchlorates, where our DFT code's match a calculation with all the electrons."}, "notes": ["Sites are numbered by element in the order of the structure's list, and are given only where an element's atoms differ by 0.05 e or more.", "A Bader charge is not an oxidation state: in a salt it's usually smaller, and in an alloy it also counts how the atoms share the space.", "Our own script averages the atoms' charges, and gives any maximum of the density on a bond between two like atoms of a non-metal or metalloid to those atoms.", "The values leave out spin–orbit coupling.", "The remaining notes are on the crystal's structure and ground state.", "A partly filled 5f shell has several states in r²SCAN, and a calculation can end in one that is up to 0.1 eV per atom above the lowest, with another gap and another ranking of the magnetic orders.", "r²SCAN puts the filled 5f levels of plutonium too high and the empty ones too low, so the real gap may be much wider than r²SCAN's, as it was by 1.5 to 2 eV in our tests of three dioxides.", "The ground state's two gaps alone don't show whether spin–orbit coupling has inverted the bands.", "With spin–orbit coupling a gap in r²SCAN is usually too narrow, unless the bands are inverted, so it needn't be nearer the real one than the gap without.", "r²SCAN can choose the wrong magnetic order, or give one to a crystal that really has none."], "caution": "The crystal's structure or ground state is in some doubt; see the notes after the results.", "structure": {"cell": {"a": 7.26, "b": 7.761, "c": 10.686}, "sites": [["Rb", "4e", 0, 0.25, 0.6069], ["Pu", "4a", 0, 0, 0], ["Sb", "4c", 0.25, 0.25, 0.25], ["O", "4e", 0, 0.25, 0.318], ["O", "4e", 0, 0.25, 0.9287], ["O", "16j", 0.1984, 0.0651, 0.1259]], "relaxed_in": "r²SCAN", "starting_structure": "a calculated one from the Alexandria database"}, "values": {"mean_charges_e": {"Rb": 0.92, "Pu": 2.73, "Sb": 3.11, "O": -1.13}, "charges_of_unlike_sites_e": {"O1": -1.27, "O2": -1.04, "O3": -1.12}, "mean_basin_volumes_Å3": {"Rb": 30.4, "Pu": 13.8, "Sb": 8.9, "O": 16.0}}, "ground_state": {"method": "r²SCAN", "program": "our DFT code", "energy_above_hull_meV_per_atom": 64, "magnetic_order": "antiferromagnetic"}, "notes_on_the_results": {"notes": ["The remaining notes are on the crystal's structure and ground state.", "The ground state's moments on plutonium are the spins alone, without the orbital moments that spin–orbit coupling brings. The real moments on plutonium, and their order, may be quite different, or they may vanish."]}, "run_times": {"this_property": ["Our DFT code, r²SCAN single point with Bader charges (18 atoms, 5×5×5 k-mesh, spin-polarised): 23 s on 16 vCPUs (AMD EPYC)."]}}